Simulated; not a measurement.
{"formula": "Ti6IrBi", "space_group": "Pm-3", "property": "plasma frequency and Fermi velocity", "method": {"name": "r²SCAN", "program": "The DFT code and BoltzTraP2 26.3.1", "known_error": "In our tests on 28 metals, its plasma frequencies missed the measured ones by 13% in the median and were mostly too high, most of all in the magnets Fe and FeSn, at 1.7 and 2.6 times the measured."}, "notes": ["BoltzTraP2 interpolated the bands from 869 irreducible k-points. The sums over the Fermi surface are at 300 K, without spin–orbit coupling, averaged over magnetic domains. The plasma frequency is Drude's, unscreened. All electrons are taken to have one mean free path λ, which isn't calculated. Correlations that make electrons heavier are left out.", "These are the figures of the magnetic order that is given, and can change much with that order."], "caution": "The crystal's structure or ground state is in some doubt; see the notes after the results.", "structure": {"cell": {"a": 5.136}, "sites": [["Ti", "6f", 0.2341, 0, 0.5], ["Ir", "1a", 0, 0, 0], ["Bi", "1b", 0.5, 0.5, 0.5]], "relaxed_in": "r²SCAN", "starting_structure": "a calculated one from the Open Quantum Materials Database"}, "values": {"plasma_frequency_eV": 2.08, "rms_fermi_velocity_1e5_m_per_s": 1.6, "resistivity_times_mean_free_path_1e-16_ohm_m2": 20.2}, "ground_state": {"method": "r²SCAN", "program": "dft", "energy_above_hull_meV_per_atom": 28, "magnetic_order": "antiferromagnetic", "kind_of_order_is_decided_in_this_method": false}, "notes_on_the_results": {"notes": ["On their own k-mesh, these sums have 1.10 states per eV and atom at the Fermi level.", "The remaining notes are on the crystal's structure and ground state.", "The magnetic order is undecided, since the lowest states are too close to rank with confidence. Only some starts reach its moments, and DFT often gives such a metal moments that the real one lacks, so this one's may not be real."]}, "run_times": {"this_property": ["r²SCAN single point with band energies, 8 runs (16 atoms, 432 k-points, spin-polarised): from 45 s (bands at 63 k-points) to 98 s (bands at 320 k-points) on 16 vCPUs (AMD EPYC), summing to 10 min.", "BoltzTraP2, band interpolation and Boltzmann transport, 4 runs (16 atoms, 30 bands): from 6 s (63 irreducible k-points) to 11 s (869 irreducible k-points) on 4 vCPUs (AMD EPYC), summing to 31 s.", "Together these used 2.7 vCPU-hours."]}}